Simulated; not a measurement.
{"formula": "Ag2ZnSiO4", "space_group": "I-4", "property": "electronic permittivity and Born charges", "method": {"name": "HSE06 perturbation theory, with the ions held, on the structure from r²SCAN", "program": "dft", "known_error": "In our tests of HSE06 on 19 crystals without moments, the electronic permittivity was typically 2% from the measured one, and at worst 35% too low."}, "notes": ["The indices and the reflectance, at normal incidence, hold well below the gap and above the vibrations, and the polarisability is by Clausius and Mossotti's relation. A single permittivity is a mean over directions, and the single index and the reflectance follow from the mean electronic permittivity. The principal indices are listed lowest first, and the birefringence is their spread.", "Tensors have x along a and y in the plane of a and b, and a Born tensor is that of the atom at its site's listed position, with a row for each direction of the field. An element's sites are numbered in the structure's order.", "The structure's stability wasn't tested in HSE06.", "The remaining notes are on the crystal's structure and ground state.", "r²SCAN puts Cu's and Ag's filled d levels too high, so such a compound's gap is typically 0.8 to 1.5 eV too narrow, and can close."], "caution": "Some of these results are doubtful; see the notes after them.", "structure": {"cell": {"a": 4.996, "c": 8.272}, "sites": [["Ag", "2a", 0, 0, 0], ["Ag", "2c", 0, 0.5, 0.25], ["Zn", "2b", 0, 0, 0.5], ["Si", "2d", 0, 0.5, 0.75], ["O", "8g", 0.1519, 0.2773, 0.6376]], "relaxed_in": "r²SCAN", "starting_structure": "a calculated one from the Alexandria database"}, "values": {"electronic_permittivity": 3.63, "refractive_index": 1.91, "principal_refractive_indices": [1.888, 1.914, 1.914], "birefringence": 0.027, "reflectance_below_the_gap": 0.097, "electronic_polarisability_Å3_per_formula_unit": 11.5, "electronic_permittivity_tensor": [[3.66, 0, 0], [0, 3.66, 0], [0, 0, 3.56]], "born_charges_e": [{"site": "Ag1", "mean": 1.28, "tensor": [[1.33, 0.02, 0], [-0.02, 1.33, 0], [0, 0, 1.19]]}, {"site": "Ag2", "mean": 1.34, "tensor": [[1.5, 0.01, 0], [-0.01, 1.5, 0], [0, 0, 1.02]]}, {"site": "Zn", "mean": 2.21, "tensor": [[2.19, 0.01, 0], [-0.01, 2.19, 0], [0, 0, 2.25]]}, {"site": "Si", "mean": 3.15, "tensor": [[3.18, -0.09, 0], [0.09, 3.18, 0], [0, 0, 3.1]]}, {"site": "O", "mean": -2.0, "tensor": [[-1.93, 0.21, 0.24], [0.19, -2.17, -0.4], [0.2, -0.36, -1.89]]}]}, "ground_state": {"method": "r²SCAN", "program": "dft", "energy_above_hull_meV_per_atom": 14, "magnetic_order": "none"}, "notes_on_the_results": {"notes": ["Where the gap without exact exchange is narrow or closed, as it is here, HSE06's electronic permittivity can be far off."]}, "run_times": {"this_property": ["HSE06 single point (8 atoms, 75 k-points): 16 s on 16 vCPUs (AMD EPYC).", "HSE06 DFPT permittivity and Born charges with their ground state (8 atoms, 75 k-points): 5.2 min on 16 vCPUs (AMD EPYC).", "Together these used 87 vCPU-minutes."]}}